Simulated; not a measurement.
{"formula": "NiCo2Se6", "space_group": "C2/m", "property": "plasma frequency and Fermi velocity", "method": {"name": "r²SCAN+rVV10", "program": "The DFT code and BoltzTraP2 26.3.1", "known_error": "In our tests on 28 metals, its plasma frequencies missed the measured ones by 13% in the median and were mostly too high, most of all in the magnets Fe and FeSn, at 1.7 and 2.6 times the measured."}, "notes": ["BoltzTraP2 interpolated the bands from 884 irreducible k-points. The sums over the Fermi surface are at 300 K, without spin–orbit coupling. The plasma frequency is Drude's, unscreened. All electrons are taken to have one mean free path λ, which isn't calculated. Correlations that make electrons heavier are left out."], "structure": {"cell": {"a": 10.471, "b": 3.603, "c": 10.296, "beta": 118.76}, "sites": [["Ni", "2a", 0, 0, 0], ["Co", "4i", 0.335, 0, 0.6667], ["Se", "4i", 0.1097, 0, 0.4476], ["Se", "4i", 0.2232, 0, 0.2233], ["Se", "4i", 0.4409, 0, 0.1126]], "relaxed_in": "r²SCAN+rVV10", "starting_structure": "a calculated one from the Alexandria database"}, "values": {"plasma_frequency_eV": 2.93, "rms_fermi_velocity_1e5_m_per_s": 3.79, "resistivity_times_mean_free_path_1e-16_ohm_m2": 23.8, "lowest_plasma_frequency_eV": 1.83, "highest_plasma_frequency_eV": 3.82, "resistivity_times_mean_free_path_along_best_axis_1e-16_ohm_m2": 14.9, "resistivity_times_mean_free_path_along_worst_axis_1e-16_ohm_m2": 56.1}, "ground_state": {"method": "r²SCAN+rVV10", "program": "dft", "energy_above_hull_meV_per_atom": 58, "magnetic_order": "none"}, "notes_on_the_results": {"notes": ["The plasma frequency is 3.82 eV along b, 2.80 at 4° from c and 1.83 at 4° from the normal to the bc plane, with a root mean square of 2.93. On their own k-mesh, these sums have 0.43 states per eV and atom at the Fermi level.", "The resistivity times λ is 14.9 × 10⁻¹⁶ Ω m² along b, 24.5 at 2° from c and 56.1 at 2° from the normal to the bc plane, with a harmonic mean of 23.8."]}, "run_times": {"this_property": ["r²SCAN+rVV10 single point with band energies, 5 runs (9 atoms, 288 k-points): from 13 s (bands at 132 k-points) to 26 s (bands at 884 k-points) on 16 vCPUs (AMD EPYC), summing to 98 s.", "BoltzTraP2, band interpolation and Boltzmann transport, 3 runs (9 atoms, 5 bands): from 3 s (132 irreducible k-points) to 5 s (884 irreducible k-points) on 4 vCPUs (AMD EPYC), summing to 12 s.", "Together these used 27 vCPU-minutes."]}}